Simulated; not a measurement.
{"formula": "Sr6Bi2AsP", "space_group": "P2_1/c", "property": "electric field gradients and quadrupole couplings", "method": {"name": "r²SCAN+rVV10", "program": "dft", "known_error": "In our tests on 74 crystals, 83 quadrupole couplings of various elements lay typically 10% from the measured ones, and within 25% four times in five, though small ones can be far off."}, "notes": ["The gradients are for atoms at rest. Vzz is the tensor's principal value of largest size. A coupling is the size of eQVzz/h, for the isotope's tabulated quadrupole moment Q (Stone, IAEA, INDC(NDS)-0833, 2021, and for Bi arXiv:2503.19488). A site's number counts its element's sites in the structure's order. The gradients are calculated with harder PAW data than usual, which can change the gradients at elements other than Bi by about a tenth.", "Spin–orbit coupling is left out, which can move the gradients at and beside Bi. In our tests it moved some heavy elements' by next to nothing, and Bi's in Bi₂Se₃ by over half.", "The remaining notes are on the crystal's structure and ground state.", "Without spin–orbit coupling, the gap in r²SCAN+rVV10 of a compound of Pb, Bi or Po can be far wider than the real one, as it is in PbTe and Bi₂Te₃.", "With spin–orbit coupling a gap in r²SCAN+rVV10 is usually too narrow, so it needn't be nearer the real one than the gap without."], "caution": "Some of these results are doubtful; see the notes after them.", "values": {"sites": {"Sr1": {"Vzz_1e21_V_per_m2": -9.92, "asymmetry": 0.24, "isotope": "87Sr", "quadrupole_coupling_size_MHz": 73.1, "highest_NQR_line_MHz": 12.1}, "Sr2": {"Vzz_1e21_V_per_m2": -9.92, "asymmetry": 0.23, "isotope": "87Sr", "quadrupole_coupling_size_MHz": 73.2, "highest_NQR_line_MHz": 12.1}, "Sr3": {"Vzz_1e21_V_per_m2": -9.52, "asymmetry": 0.83, "isotope": "87Sr", "quadrupole_coupling_size_MHz": 70.2, "highest_NQR_line_MHz": 11.0}, "Bi": {"Vzz_1e21_V_per_m2": -11.7, "asymmetry": 0.21, "Vzz_axis": "at 22° to its shortest bond (to Sr)", "isotope": "209Bi", "quadrupole_coupling_size_MHz": 120, "highest_NQR_line_MHz": 19.9}, "As": {"Vzz_1e21_V_per_m2": 3.85, "asymmetry": 0.89, "isotope": "75As", "quadrupole_coupling_size_MHz": 28.9, "highest_NQR_line_MHz": 16.3}, "P": {"Vzz_1e21_V_per_m2": 1.49, "asymmetry": 0.92}}}, "structure": {"cell": {"a": 7.91, "b": 8.39, "c": 13.8, "beta": 124.96}, "sites": [["Sr", "4e", 0.136, 0.1923, 0.4429], ["Sr", "4e", 0.2541, 0.6968, 0.4422], ["Sr", "4e", 0.3669, 0.0479, 0.2524], ["Bi", "4e", 0.2286, 0.0711, 0.7499], ["As", "2a", 0, 0, 0], ["P", "2d", 0.5, 0, 0.5]], "relaxed_in": "r²SCAN+rVV10", "starting_structure": "a calculated one from the Alexandria database"}, "ground_state": {"method": "r²SCAN+rVV10", "program": "dft", "energy_above_hull_meV_per_atom": 4, "magnetic_order": "none"}, "notes_on_the_results": {"notes": ["By Löwdin's projections, Bi's p orbital along the axis of Vzz holds 1.36 electrons, and the two across it 1.33 each on average. These counts move charge from anions to cations, so they compare only between sites with like neighbours, and to about 0.03 electron. In our tests an imbalance of under 0.2 electron followed the gradient poorly.", "Where the asymmetry is near 1, Vzz's sign and axis say little."]}, "run_times": {"this_property": ["r²SCAN+rVV10 single point with electric field gradients (20 atoms, 60 k-points, 800 eV cutoff): 48 s on 16 vCPUs (AMD EPYC).", "r²SCAN+rVV10 single point (20 atoms, 60 k-points): 27 s on 16 vCPUs (AMD EPYC).", "Together these used 20 vCPU-minutes."]}}